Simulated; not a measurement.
{"formula": "Ta2NbW5", "space_group": "I4/mmm", "property": "plasma frequency and Fermi velocity", "method": {"name": "r²SCAN", "program": "The DFT code and BoltzTraP2 26.3.1", "known_error": "In our tests on 28 metals, its plasma frequencies missed the measured ones by 13% in the median and were mostly too high, most of all in the magnets Fe and FeSn, at 1.7 and 2.6 times the measured."}, "notes": ["BoltzTraP2 interpolated the bands from 2326 irreducible k-points. The sums over the Fermi surface are at 300 K, without spin–orbit coupling. The plasma frequency is Drude's, unscreened. All electrons are taken to have one mean free path λ, which isn't calculated. Correlations that make electrons heavier are left out."], "values": {"plasma_frequency_eV": 6.95, "rms_fermi_velocity_1e5_m_per_s": 8.68, "resistivity_times_mean_free_path_1e-16_ohm_m2": 9.38, "lowest_plasma_frequency_eV": 6.3, "highest_plasma_frequency_eV": 7.25, "resistivity_times_mean_free_path_along_best_axis_1e-16_ohm_m2": 8.67, "resistivity_times_mean_free_path_along_worst_axis_1e-16_ohm_m2": 11.2}, "structure": {"cell": {"a": 4.538, "c": 12.846}, "sites": [["Ta", "4e", 0, 0, 0.2499], ["Nb", "2a", 0, 0, 0], ["W", "2b", 0, 0, 0.5], ["W", "8g", 0, 0.5, 0.1234]], "relaxed_in": "r²SCAN", "starting_structure": "a calculated one from the Alexandria database"}, "ground_state": {"method": "r²SCAN", "program": "dft", "energy_above_hull_meV_per_atom": 14, "magnetic_order": "none"}, "notes_on_the_results": {"notes": ["The plasma frequency is 7.25 eV in the ab plane and 6.30 along c, with a root mean square of 6.95. On their own k-mesh, these sums have 0.41 states per eV and atom at the Fermi level.", "The resistivity times λ is 8.67 × 10⁻¹⁶ Ω m² in the ab plane and 11.2 along c, with a harmonic mean of 9.38."]}, "run_times": {"this_property": ["r²SCAN single point with band energies, 2 runs (8 atoms, 400 k-points): 15 s (bands at 65 k-points) and 21 s (bands at 153 k-points) on 4 vCPUs (AMD EPYC).", "r²SCAN single point with band energies, 8 runs (8 atoms, 400 k-points): from 7 s (bands at 320 k-points) to 21 s (bands at 1,163 k-points) on 16 vCPUs (AMD EPYC), summing to 1.7 min.", "BoltzTraP2, band interpolation and Boltzmann transport, 5 runs (8 atoms): from 19 s (10 bands, 153 irreducible k-points) to 56 s (10 bands, 2,326 irreducible k-points) on 4 vCPUs (Intel Xeon), summing to 2.4 min.", "Together these used 39 vCPU-minutes."]}}